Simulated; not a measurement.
{"formula": "BaBi2O4", "space_group": "C2/m", "property": "band gap", "method": {"name": "HSE06, without phonons or spin–orbit coupling, but for the values that name the coupling", "program": "dft", "known_error": "In our tests on 56 compounds of Tl, Pb or Bi, HSE06 without spin–orbit coupling missed the measured gap by 0.5 eV on average, and was usually too wide."}, "notes": ["HSE06's band edges were sought on its k-mesh, at points where the ground state's bands lie at or near their edges, and where its own levels pointed to a narrower gap. So a place that symmetry doesn't fix is usually taken from those bands, and is only rough.", "The change that spin–orbit coupling makes to the gap is from HSE06 made self-consistent with it.", "In our tests on 16 gaps under 4 eV, HSE06 with the coupling was 0.2 eV narrower than measured on average, and it can be 1 eV narrower in an ionic crystal.", "Coordinates of k are in the reciprocal axes of the conventional cell."], "caution": "The crystal's structure or ground state is in some doubt; see the notes after the results.", "structure": {"cell": {"a": 19.615, "b": 4.425, "c": 6.076, "beta": 91.65}, "sites": [["Ba", "4i", 0.232, 0, 0.2672], ["Bi", "4i", 0.0993, 0, 0.8142], ["Bi", "4i", 0.4296, 0, 0.736], ["O", "4i", 0.0843, 0, 0.165], ["O", "4i", 0.2022, 0, 0.8403], ["O", "4i", 0.3367, 0, 0.5785], ["O", "4i", 0.4033, 0, 0.0739]], "relaxed_in": "r²SCAN+rVV10", "starting_structure": "a calculated one, made by putting other elements into a structure from the Materials Project or the Crystallography Open Database and relaxing it with the learned potential PET-OMat"}, "values": {"band_gap_eV": 3.72, "gap_type": "indirect, but nearly direct", "valence_top_at": "near k = (0.02, 0.37, 0.49)", "conduction_bottom_at": "near k = (0, 0.32, 0.49)", "least_direct_gap_eV": 3.74, "least_direct_gap_at": "near k = (0.01, 0.34, 0.49)", "band_gap_with_spin_orbit_eV": 3.57, "least_direct_gap_with_spin_orbit_eV": 3.6}, "ground_state": {"method": "r²SCAN+rVV10", "program": "dft", "energy_above_hull_meV_per_atom": 0, "band_gap_eV": 3.05, "band_gap_with_spin_orbit_eV": 2.89, "magnetic_order": "none"}, "notes_on_the_results": {"notes": ["At their nearest, the two edges' k-points lie 0.07 Å⁻¹ apart.", "The remaining notes are on the crystal's structure and ground state.", "The crystal's relaxation moved far from the starting structure."]}, "run_times": {"this_property": ["HSE06 single point with band energies, 2 runs (14 atoms): 47 s (15 k-points, bands at 4 k-points) and 70 s (25 k-points, bands at 6 k-points) on 16 vCPUs (Intel Xeon).", "HSE06+SOC single point with band energies (14 atoms, 15 k-points, bands at 4 k-points): 2.5 min on 16 vCPUs (AMD EPYC).", "Together these used 72 vCPU-minutes."]}}